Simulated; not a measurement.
{"formula": "ZnGaAlS4", "space_group": "I-4", "property": "band gap under pressure", "method": {"name": "r²SCAN, from cells of slightly less and more volume with the shape and atoms relaxed, at 0 K", "program": "dft", "known_error": "In our tests of r²SCAN on nine mostly stiff crystals without moments, the gap's dE/d ln V was on average 1.0 eV from the measured one and its dE/dP 7 meV per GPa, though a soft crystal's error per GPa can be many times that."}, "notes": ["The remaining notes are on the crystal's structure and ground state.", "The gap in r²SCAN is typically 20 to 30% too narrow, by our tests."], "structure": {"cell": {"a": 5.311, "c": 10.383}, "sites": [["Zn", "2a", 0, 0, 0], ["Ga", "2c", 0, 0.5, 0.25], ["Al", "2b", 0, 0, 0.5], ["S", "8g", 0.2406, 0.2466, 0.6284]], "relaxed_in": "r²SCAN", "starting_structure": "a calculated one from the Materials Project"}, "values": {"gap_slope_with_pressure_meV_per_GPa": 75.6, "gap_slope_with_log_volume_eV": -3.87, "least_direct_gap_slope_with_log_volume_eV": -3.87, "hydrostatic_bulk_modulus_GPa": 51.3}, "ground_state": {"method": "r²SCAN", "program": "dft", "energy_above_hull_meV_per_atom": 3, "band_gap_eV": 3.5, "magnetic_order": "none"}, "notes_on_the_results": {"notes": ["With 2% less and more volume (steps of 0.02 in ln V), and the shape and atoms relaxed, the pressure changes by +1.05 and −1.00 GPa, which is a bulk modulus of 51.3 GPa. Each 1% of volume changes a by 0.37% and c by 0.25%.", "The r²SCAN gap changes by +74 meV when squeezed and by −81 meV when stretched, so dE/d ln V is −3.87 eV and dE/dP is 75.6 meV per GPa.", "The gap stays direct, so the least direct gap has nearly the same slope."]}, "run_times": {"this_property": ["r²SCAN relaxation in a fixed cell, 4 runs (7 atoms, 245 k-points): from 11 s (1 step) to 20 s (4 steps) on 4 vCPUs (AMD EPYC), summing to 64 s.", "r²SCAN relaxation in a fixed cell (7 atoms, 245 k-points, 1 step): 5 s on 16 vCPUs (AMD EPYC).", "r²SCAN single point with band energies, 3 runs (7 atoms, 75 k-points, bands at 24 k-points): 7 to 10 s each on 4 vCPUs (AMD EPYC), summing to 25 s.", "Together these used 7.3 vCPU-minutes."]}}